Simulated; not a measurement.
{"formula": "Zn2TiO4", "space_group": "P4_322", "property": "point defect", "of": {"defect": "Al on Ti's site"}, "method": {"name": "HSE06 supercell at one k-point, with the atoms held where r²SCAN left them after a search in PBEsol, and corrected for its size", "program": "VASP 6.6.1, with our DFT code for the band gap and the permittivities, and pydefect 0.10.1 for the correction", "known_error": "Only two deep acceptors' levels were checked, which were 0.06 and 0.13 eV deeper than measured."}, "notes": ["Charges from +1 to −1 were calculated, in a supercell of 112 atoms whose images lie 11.9 Å apart. There, at one mean-value k-point, away from Γ, VASP relaxed eleven defect structures with PBEsol, and then, with r²SCAN, the best at each charge that the defect held. A relaxation stops, often at its first step in the second functional, once it is predicted to gain under 4 meV more in the first or 8 meV in the second, and that gain is counted. One that runs out of steps may have up to 50 meV left. The size correction (after Kumagai and Oba) uses a static permittivity of 20 to 27 by axis.", "This Al has no valence electron left to give once the defect's charge is −1, so at +1 the further holes are on the host's atoms. Only the nearest neighbours are listed, so longer bonds may be left out.", "In such a compound of Ti, HSE06's gap may be too wide as well as too narrow, and the levels' depths err with it.", "The remaining notes are on the crystal's structure and ground state.", "The gap in r²SCAN is typically 20 to 30% too narrow, by our tests."], "caution": "Some of these results are doubtful; see the notes after them.", "values": {"host_band_gap_eV": 4.16, "stable_charges": [1, -1], "transition_levels": [{"charges": "+1/-1", "above_valence_band_eV": 0.83, "below_conduction_band_eV": 3.33}]}, "structure": {"cell": {"a": 5.999, "c": 8.38}, "sites": [["Zn", "4a", 0, 0.2432, 0], ["Zn", "4c", 0.2534, 0.2534, 0.625], ["Ti", "4b", 0.5, 0.2376, 0], ["O", "8d", 0.0244, 0.2646, 0.2503], ["O", "8d", 0.265, 0.4844, 0.0168]], "relaxed_in": "r²SCAN", "starting_structure": "a measured one from the Crystallography Open Database"}, "ground_state": {"method": "r²SCAN", "program": "our DFT code", "energy_above_hull_meV_per_atom": 13, "magnetic_order": "none"}, "notes_on_the_results": {"notes": ["VASP then ran HSE06 on four of the defect's structures and on the perfect cell, with the atoms held. Those are the states that were stable in r²SCAN or might become so, and the hybrid hasn't tested any other charge. The valence-band top is the perfect cell's highest level, moved by r²SCAN's step from its k-point to the true top, and the gap of 4.2 eV is HSE06's by our DFT code.", "As the Fermi level rises through the gap, the defect's charge goes from +1 to −1. (+1/−1) lies 0.83 eV above the valence-band top and 3.33 eV below the conduction-band bottom. It takes more than one electron at once (negative U), and there the charge 0 lies 0.32 eV higher.", "Counting from the valence-band top, the study from r²SCAN's energies, in the same gap, has (+1/0) at 0.39 eV; (0/−1) at 1.02 eV.", "At a charge of −1, it has 6 O at 1.90 to 1.97 Å, where Ti had 6 O at 1.91 to 2.05 Å. At a charge of +1, it has 6 O at 1.81 to 1.96 Å, where Ti had 6 O at 1.91 to 2.05 Å, and lies 0.3 Å off the site, and two O have formed a bond of 1.54 Å.", "At a charge of +1, HSE06 leaves a force of 0.7 eV/Å, net of any in the perfect cell, on an atom, so that state might gain up to some tenths of an eV by relaxing."]}, "run_times": {"this_property": ["Our DFT code, r²SCAN single point (28 atoms, 36 k-points): 11 s on 4 vCPUs (AMD EPYC 9R45).", "Our DFT code, HSE06 single point with band energies (28 atoms, 32 k-points, bands at 3 k-points): 2.1 min on 16 vCPUs (AMD EPYC).", "Our DFT code, r²SCAN single point with band energies (28 atoms, 64 k-points, bands at 4 k-points): 30 s on 4 vCPUs (AMD EPYC).", "Our DFT code, r²SCAN DFPT Γ-point phonons, permittivity and Born charges with their ground state (28 atoms, 64 k-points, further k-points of its own for the field's response): 11 min on 4 vCPUs (Intel Xeon Platinum 8259CL).", "pydefect, finite-size charge corrections, 21 runs: 2 to 4 s each on 4 vCPUs, summing to 49 s.", "Its runs, timed or not, include those on the perfect crystal, and the semilocal search for the defect's structures."]}}